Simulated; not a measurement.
{"formula": "Ag2TeSe2", "space_group": "C2/m", "property": "relaxed structure and formation energy", "method": {"name": "r²SCAN+rVV10", "program": "dft", "known_error": "On compounds with a large volume per atom in our tests, it missed measured formation enthalpies by 0.06 eV per atom and volumes by 1.7% on average. Its competing phases and elements may have used one too. Put on one zero, their energies agreed within 0.13 meV per atom in nine of ten, but about one magnetic run in fifty ended in another state."}, "notes": ["A learned potential took the relaxation's first steps, and DFT finished it. No distortion of lower symmetry was looked for, except any that an order of spins or orbitals brings, so the crystal may be unstable against one.", "The values with spin–orbit coupling rest on a further run, with no atom moved. All the others leave it out.", "The hull is built from a list of measured and predicted phases of these elements, in the same method. Most of those were relaxed by a learned potential and then loosely by DFT, which in a few left the potential's cell as it was.", "In our tests the cohesive energies of 22 transition metals missed by 0.4 eV per atom on average, and a compound carries its elements' errors in proportion.", "The states at the Fermi level are averaged over about 0.1 eV.", "The formation energy is relative to fcc Ag, trigonal Te and trigonal Se.", "Our list of phases has no other structure of this formula, so none was compared."], "values": {"formation_energy_eV_per_atom": 0.001, "energy_above_hull_meV_per_atom": 86, "cohesive_energy_eV_per_atom": 2.85, "band_gap_eV": 0.0, "states_at_fermi_level_per_eV_per_atom": 0.21, "unenhanced_sommerfeld_coefficient_mJ_per_K2_per_mol_of_atoms": 0.5, "density_g_per_cm3": 6.95, "volume_Å3_per_atom": 23.97, "magnetic_order": "none", "formation_energy_with_spin_orbit_eV_per_atom": 0.0, "band_gap_with_spin_orbit_eV": 0.0, "states_at_fermi_level_with_spin_orbit_per_eV_per_atom": 0.2, "dimensions_of_bonding": 3, "is_polar": false, "nearest_neighbours_Å": {"Ag–Se": 2.59, "Te–Se": 2.82}, "neighbours": {"Ag": "5 Se (1 at 2.59, 2 at 2.77 and 2 at 3.25 Å) and 3 Ag (1 at 2.83 and 2 at 2.92 Å)", "Te": "4 Se at 2.82 Å [TeSe₄ square, angles 86 to 94°]", "Se": "5 Ag (1 at 2.59, 2 at 2.77 and 2 at 3.25 Å) and 2 Te at 2.82 Å"}, "shortest_distances_of_other_pairs_Å": {"Ag–Te": 3.62}, "lowest_mixture_of_other_formulas": [{"formula": "Ag2Se", "space_group": "P2_12_12_1", "share_of_atoms": 0.5, "formation_energy_eV_per_atom": -0.125, "structure_is_from": "the Materials Project"}, {"formula": "Te2Se", "space_group": "C2", "share_of_atoms": 0.3, "formation_energy_eV_per_atom": -0.019, "structure_is_from": "our own calculations"}, {"formula": "AgSe2", "space_group": "Pa-3", "share_of_atoms": 0.2, "formation_energy_eV_per_atom": -0.088, "structure_is_by_analogy": true}], "energy_above_that_mixture_meV_per_atom": 86}, "structure": {"cell": {"a": 8.122, "b": 3.854, "c": 7.768, "beta": 99.73}, "sites": [["Ag", "4i", 0.1648, 0, 0.5956], ["Te", "2a", 0, 0, 0], ["Se", "4i", 0.4789, 0, 0.732]], "relaxed_in": "r²SCAN+rVV10", "before_relaxation": {"source": "a calculated one from the Alexandria database", "space_group": "C2/m", "cell": {"a": 8.372, "b": 3.893, "c": 7.814, "beta": 99.36}, "sites": [["Ag", "4i", 0.1622, 0, 0.6002], ["Te", "2a", 0, 0, 0], ["Se", "4i", 0.4719, 0, 0.7315]]}}, "notes_on_the_results": {"notes": ["Through its 5 Se, Ag shares a face with 1 Ag, edges with 6 Ag and 2 Te, and corners with 4 Ag (Ag–Se–Ag 114°) and 6 Te. Through its 4 Se, Te shares edges with 4 Ag and 2 Te, and corners with 12 Ag.", "No lower state came from starting with parallel spins.", "Its electrons could fill whole bands, but these overlap the next by at least 1.10 eV."]}, "run_times": {"relaxation_and_ground_state": ["The learned potential PET-MAD, first guess at the structure, which DFT may not use (5 atoms): 19 s on 4 vCPUs (Intel Xeon).", "r²SCAN+rVV10 single point, 4 runs (5 atoms): from 8 s (300 k-points, light settings) to 27 s (784 k-points) on 4 vCPUs (Intel Xeon), summing to 69 s.", "r²SCAN+rVV10 single point (5 atoms, 300 k-points, spin-polarised, light settings): 3 s on one H100 GPU.", "r²SCAN+rVV10 relaxation (5 atoms, 300 k-points, 7 steps): 37 s on 4 vCPUs (Intel Xeon Platinum 8488C).", "r²SCAN+rVV10 single point with band energies (5 atoms, 384 k-points, bands at 533 k-points): 24 s on 4 vCPUs (Intel Xeon 6975P-C).", "r²SCAN+rVV10 single point with density of states (5 atoms, 192 k-points, 1,536-point k-mesh for the density of states): 18 s on 4 vCPUs (Intel Xeon Platinum 8488C).", "r²SCAN+rVV10+SOC single point with density of states (5 atoms, 192 k-points, 1,536-point k-mesh for the density of states): 19 s on 16 vCPUs (AMD EPYC).", "Together these used 16 vCPU-minutes and 3 s of an H100."]}}